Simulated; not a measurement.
{"formula": "CsZnBP2O8", "space_group": "P-1", "property": "effective masses", "method": {"name": "r²SCAN without spin–orbit coupling or phonons, as the bare bands' conductivity masses, averaged over each edge's carriers at 300 K", "program": "The DFT code and BoltzTraP2 26.3.1", "known_error": "We have no test on bands as narrow as its holes', whose masses depend strongly on the functional, and whose real carriers often hop as small polarons, while in our tests the electrons' masses of 12 semiconductors were 8% off HSE06's."}, "notes": ["A carrier's mass is the harmonic mean over directions.", "The distance to the next band is the least at one k-point, among the states within 0.1 eV of the edge.", "Coordinates of k are in the reciprocal axes of the conventional cell.", "The remaining notes are on the crystal's structure and ground state.", "The gap in r²SCAN is typically 20 to 30% too narrow, by our tests."], "structure": {"cell": {"a": 7.53, "b": 7.903, "c": 8.032, "alpha": 117.93, "beta": 102.84, "gamma": 104.64}, "sites": [["Cs", "2i", 0.2377, 0.3494, 0.0939], ["Zn", "2i", 0.2965, 0.7077, 0.7572], ["B", "2i", 0.2028, 0.9342, 0.4336], ["P", "2i", 0.0567, 0.2279, 0.4346], ["P", "2i", 0.4601, 0.901, 0.2277], ["O", "2i", 0.0475, 0.7602, 0.4147], ["O", "2i", 0.0851, 0.8029, 0.7555], ["O", "2i", 0.1019, 0.0297, 0.3499], ["O", "2i", 0.2476, 0.426, 0.5492], ["O", "2i", 0.2979, 0.8302, 0.3011], ["O", "2i", 0.3428, 0.0917, 0.6469], ["O", "2i", 0.399, 0.7203, 0.0086], ["O", "2i", 0.4867, 0.1108, 0.2576]], "relaxed_in": "r²SCAN", "starting_structure": "a measured one from the Crystallography Open Database"}, "values": {"electron_mass_mₑ": 0.57, "electron_masses_by_direction_mₑ": {"at 25° from the normal to the ac plane": 0.54, "at 11° from [1−11]": 0.55, "at 19° from [10−1]": 0.62}, "electron_density_of_states_mass_mₑ": 0.56, "effective_density_of_conduction_states_at_300_K_per_cm3": 1e+19, "conduction_bottom_at": "Γ", "distance_to_the_next_conduction_band_eV": 1.8, "hole_mass_mₑ": 16, "hole_masses_by_direction_mₑ": {"at 4° from [110]": 12, "at 12° from [101]": 16, "at 16° from [011]": 23}, "hole_density_of_states_mass_mₑ": 17, "effective_density_of_valence_states_at_300_K_per_cm3": 1.7e+21, "valence_top_at": "near k = (0.06, 0.14, −0.53)", "distance_to_the_next_valence_band_eV": 0.0}, "ground_state": {"method": "r²SCAN", "program": "dft", "energy_above_hull_meV_per_atom": 0, "magnetic_order": "none"}, "run_times": {"this_property": ["r²SCAN single point with band energies, 5 runs (26 atoms, 3×3×3 k-mesh): from 15 s (bands at 76 k-points) to 27 s (bands at 320 k-points) on 16 vCPUs (AMD EPYC), summing to 1.9 min.", "r²SCAN single point with band energies (26 atoms, 3×3×3 k-mesh, bands at 1 k-point): 28 s on 4 vCPUs (AMD EPYC).", "BoltzTraP2, band interpolation and Boltzmann transport (26 atoms, 8 bands, 607 irreducible k-points): 10 s on 4 vCPUs (AMD EPYC).", "Together these used 33 vCPU-minutes."]}}